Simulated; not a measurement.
{"material": "amorphous SiO₂/largely crystalline HfO₂ with an oxide layer of 50% Dy and 50% Pa", "family": "dipole layers between amorphous silica and largely crystalline hafnia", "design": {"dopant": "Dy", "codopant": "Pa", "share": 50}, "added_cations_1e14_per_cm2": {"Dy": 3.63, "Pa": 3.63}, "method": "Learned potentials made this structure. NEP89 quenched the two films, and PET-MAD relaxed them, and then, with every mass set to 25 u, melted the middle of the stack at 5000 K, held it at 3200 K for 4.5 ps, cooled it to 1400 K in 9 ps and then to 100 K, and relaxed it. r²SCAN in our DFT code at 500 eV (PAW, Γ point, dipole correction) then relaxed it for up to 12 steps, towards 0.12 eV/Å. Atoms tagged 0 stayed where the potentials put them, and those tagged 2 moved as one body. The undoped stacks' and crystalline oxides' values were calculated beforehand in our DFT code, with the same PAW files. A threshold shift is the vacuum step of a blank, which is the same stack with a layer of HfO₂, less this stack's. The learned potential is poor for open 4f shells, so it melted Y in place of Dy, and only the DFT relaxation tells the two apart. There Dy is trivalent, with its 4f electrons held in the core, so their levels are left out of the gap.", "check_against_measurements": "This method missed its check: for six elements, differences between mean shifts were 0.32 V off, where 0.25 was allowed and predicting no change gives 0.44. That supports a large change's direction, and not its size. The other quantities are unchecked. Measured with Dy alone, in other stacks: about −0.25 V from a 1 nm cap, of which an unknown share reached the interface (Van Elshocht et al., Journal of Vacuum Science and Technology B 27, 209, 2009). No measured shift was compared for Pa.", "limits": "There is no silicon channel, gate metal or fixed charge, and the layer was put at the interface by hand. The potentials have no explicit long-range electrostatics. PET-MAD's energies favour large dipoles more than r²SCAN's do, so it probably exaggerates differences between layers. The slab's free faces can set its gap. The melt's height is fixed by an assumed volume for each oxide, which the added thickness mostly repeats.", "note": "This is one small glass. Its step scatters from glass to glass by 0.6 to 1.2 V, depending on the layer, so only the mean of many is a prediction. A state's shares are as our DFT code divides it among the atoms, and another division would give other shares.", "caution": "Some of these results are doubtful; see the notes after them.", "zero_of_the_shifts": "The blank only adds HfO₂ to HfO₂, which should shift nothing, yet its vacuum step lies 0.26 ± 0.05 V from that of the stack with no layer, for an unknown cause. So the zero of these shifts is unsure by about that much, and those from the blank were mostly more negative than the measured ones. This layer's mean shift is negative from the blank and positive from the stack with no layer, so the calculation doesn't show which way it moves a threshold.", "threshold_shift_of_all_cells_V": {"mean": -0.192, "standard_error": 0.068, "cells": 128, "mean_from_the_stack_with_no_layer": 0.073}, "r2SCAN": {"vacuum_step_hafnia_less_silica_eV": -0.984, "slab_gap_eV": 2.631, "highest_filled_state_shares": {"O": 0.95, "Si": 0.0, "Hf": 0.05, "Dy": 0.0, "Pa": 0.0}, "lowest_empty_state_shares": {"O": 0.08, "Si": 0.0, "Hf": 0.0, "Dy": 0.0, "Pa": 0.91}, "threshold_shift_V": -0.118, "largest_force_left_eV_per_angstrom": 1.185, "dopants": {"Dy": {"effective_coordination_number": 5.58, "oxygen_bond_angstrom": 2.269, "share_of_its_oxygens_on_Si": 0.38, "share_of_its_oxygens_on_Hf": 0.48}, "Pa": {"effective_coordination_number": 5.32, "oxygen_bond_angstrom": 2.191, "share_of_its_oxygens_on_Si": 0.14, "share_of_its_oxygens_on_Hf": 0.73}}, "Si_O_Si_bridges": 42, "oxygens_on_one_Si": 12, "O_O_bonds": 0}, "structure_from_the_learned_potentials": {"cell_angstrom": [10.5, 10.5, 29.0], "elements": "O Si O Si O O Si Si O Si O Si O O O O Si O O O O Si Si O O O Si O O O O O Si O O O O Si O O O O Si O O Si Si Si O O O Si O O Si O O O O O O Si Si O O O O O Si Si Si Si O O O O O Hf O Hf O Hf O O O O Hf O O O Hf O O O Hf Hf O O O O O Hf O O O Hf O O O O O Hf Hf Hf Hf Hf Hf O O Hf O O O O Hf Hf O Hf O O Hf O Hf O O O O Hf Hf Hf O O O O Dy Pa O O O Pa O Dy O Dy O Pa O Dy O O O O O O O O O Pa", "tags": "110001111000001110101000011001101010100010010100000011001001111111111100121211121111221212211211111221221222122112122122212212122222111122121211111111111111111111111111", "positions_angstrom": [[2.209, 10.253, 12.664], [6.813, 2.298, 11.027], [5.775, 4.204, 5.299], [0.482, 7.724, 5.942], [7.397, 4.171, 7.309], [2.621, 3.597, 9.725], [5.444, 10.33, 10.545], [4.605, 7.7, 11.472], [2.402, 7.261, 16.235], [7.151, 4.893, 5.862], [1.87, 5.605, 8.178], [2.647, 4.184, 8.188], [4.549, 8.046, 6.2], [10.038, 4.964, 7.174], [6.881, 2.584, 9.418], [7.557, 5.232, 9.792], [6.556, 6.457, 9.508], [0.224, 9.252, 5.398], [7.619, 7.705, 9.492], [6.677, 8.81, 7.313], [5.614, 1.237, 11.308], [1.114, 0.074, 5.851], [10.056, 5.0, 5.543], [2.691, 8.866, 8.103], [0.391, 0.531, 7.219], [0.903, 4.209, 11.9], [2.332, 3.827, 11.322], [0.072, 7.45, 7.518], [1.223, 1.496, 5.069], [10.136, 5.904, 9.664], [3.142, 10.284, 15.596], [8.544, 4.627, 5.038], [2.855, 9.247, 9.642], [0.797, 4.043, 5.062], [6.562, 3.503, 12.081], [3.434, 2.932, 5.354], [6.721, 10.155, 9.551], [5.918, 7.465, 6.831], [4.088, 4.281, 7.453], [10.306, 6.548, 5.06], [1.372, 6.932, 12.783], [8.363, 1.619, 7.404], [0.286, 5.98, 8.198], [0.303, 1.309, 11.735], [2.669, 10.062, 5.904], [3.814, 6.838, 16.92], [9.507, 0.617, 8.026], [7.537, 9.067, 8.659], [5.611, 6.534, 8.124], [2.092, 7.518, 5.89], [8.942, 9.605, 8.131], [4.738, 3.371, 6.256], [8.194, 1.451, 11.452], [9.897, 1.204, 9.443], [7.131, 2.637, 7.794], [1.788, 3.089, 7.316], [8.904, 5.661, 12.048], [5.706, 2.26, 7.027], [6.842, 6.506, 5.894], [3.688, 5.451, 17.767], [4.042, 10.356, 9.742], [9.627, 1.972, 10.807], [2.757, 6.184, 12.921], [5.581, 6.605, 10.785], [3.312, 5.132, 11.69], [3.338, 7.955, 10.486], [5.41, 9.109, 11.617], [1.441, 9.796, 10.206], [0.939, 10.249, 11.68], [9.019, 5.094, 10.542], [1.808, 2.898, 5.678], [3.081, 8.616, 6.538], [3.938, 8.195, 17.863], [2.093, 9.066, 23.958], [7.056, 6.153, 17.788], [5.593, 9.064, 23.954], [9.486, 2.073, 18.637], [0.243, 6.71, 19.786], [3.839, 0.23, 18.188], [3.844, 2.667, 23.52], [9.381, 2.889, 13.355], [3.635, 1.414, 19.823], [0.891, 8.207, 18.47], [8.947, 7.681, 16.659], [3.846, 4.136, 22.129], [7.345, 4.135, 22.138], [2.184, 4.302, 18.621], [2.102, 6.623, 23.902], [0.545, 8.961, 16.094], [0.342, 4.139, 22.141], [7.342, 2.662, 23.524], [0.533, 5.635, 18.043], [5.58, 0.534, 20.138], [9.092, 6.622, 23.909], [0.407, 6.894, 16.46], [2.603, 0.995, 14.123], [0.86, 0.364, 17.942], [9.166, 3.568, 15.873], [1.83, 5.481, 20.251], [2.096, 3.815, 23.95], [7.347, 1.41, 21.938], [10.302, 2.26, 16.777], [3.851, 6.664, 21.944], [0.335, 1.413, 21.943], [9.1, 5.622, 20.29], [5.596, 5.254, 22.426], [0.34, 9.385, 22.144], [7.346, 6.663, 21.947], [8.982, 8.06, 19.328], [3.842, 9.384, 22.137], [9.091, 3.814, 23.958], [5.521, 9.497, 18.468], [0.438, 1.208, 19.83], [3.844, 7.916, 23.53], [6.953, 7.261, 16.037], [0.343, 7.918, 23.537], [9.093, 5.254, 22.434], [2.112, 0.127, 20.334], [5.594, 1.37, 23.89], [7.343, 7.915, 23.534], [3.842, 1.41, 21.938], [7.36, 0.04, 18.266], [7.345, 9.382, 22.14], [5.594, 6.62, 23.903], [7.55, 1.342, 19.781], [0.341, 2.666, 23.528], [1.445, 3.336, 17.033], [5.594, 10.498, 22.421], [0.345, 6.665, 21.952], [9.091, 9.066, 23.962], [2.091, 0.002, 22.427], [5.59, 3.812, 23.95], [2.266, 9.414, 17.188], [5.052, 6.658, 15.936], [5.836, 5.366, 20.107], [6.117, 8.242, 19.762], [2.091, 1.374, 23.894], [9.091, 0.002, 22.428], [7.369, 6.729, 19.814], [2.096, 5.255, 22.428], [0.902, 1.791, 14.817], [9.089, 1.372, 23.901], [9.185, 0.201, 20.332], [8.416, 9.201, 14.127], [4.595, 3.768, 13.289], [9.024, 0.534, 13.862], [10.199, 9.427, 12.306], [4.031, 3.22, 19.043], [9.372, 3.51, 10.46], [7.938, 4.169, 14.083], [9.258, 0.524, 16.15], [0.839, 4.001, 14.056], [1.789, 2.653, 19.788], [9.745, 7.348, 13.19], [4.078, 7.18, 12.906], [5.82, 4.222, 18.248], [6.242, 9.148, 16.515], [5.678, 0.905, 15.756], [2.841, 5.07, 14.13], [7.252, 1.436, 14.353], [10.426, 5.897, 14.833], [7.758, 6.404, 14.449], [4.328, 1.924, 14.429], [7.15, 3.181, 19.448], [5.899, 2.565, 17.066], [6.111, 4.228, 14.804], [2.867, 2.658, 12.368], [9.381, 9.478, 17.73]]}, "structure_after_r2SCAN": {"cell_angstrom": [10.5, 10.5, 29.0], "elements": "O Si O Si O O Si Si O Si O Si O O O O Si O O O O Si Si O O O Si O O O O O Si O O O O Si O O O O Si O O Si Si Si O O O Si O O Si O O O O O O Si Si O O O O O Si Si Si Si O O O O O Hf O Hf O Hf O O O O Hf O O O Hf O O O Hf Hf O O O O O Hf O O O Hf O O O O O Hf Hf Hf Hf Hf Hf O O Hf O O O O Hf Hf O Hf O O Hf O Hf O O O O Hf Hf Hf O O O O Dy Pa O O O Pa O Dy O Dy O Pa O Dy O O O O O O O O O Pa", "tags": "110001111000001110101000011001101010100010010100000011001001111111111100121211121111221212211211111221221222122112122122212212122222111122121211111111111111111111111111", "positions_angstrom": [[2.438, 10.566, 12.691], [6.92, 2.332, 11.027], [5.775, 4.204, 5.299], [0.482, 7.724, 5.942], [7.397, 4.171, 7.309], [2.653, 3.533, 9.66], [5.506, 10.41, 10.502], [4.714, 7.788, 11.396], [3.122, 8.032, 16.078], [7.151, 4.893, 5.862], [1.87, 5.605, 8.178], [2.647, 4.184, 8.188], [4.549, 8.046, 6.2], [10.038, 4.964, 7.174], [6.926, 2.595, 9.415], [7.607, 5.251, 9.815], [6.586, 6.449, 9.498], [0.224, 9.252, 5.398], [7.617, 7.72, 9.504], [6.677, 8.81, 7.313], [5.708, 1.284, 11.311], [1.114, 0.074, 5.851], [10.056, 5.0, 5.543], [2.691, 8.866, 8.103], [0.391, 0.531, 7.219], [0.965, 4.22, 11.79], [2.392, 3.904, 11.207], [0.072, 7.45, 7.518], [1.223, 1.496, 5.069], [10.146, 5.936, 9.67], [3.721, 10.972, 15.468], [8.544, 4.627, 5.038], [2.916, 9.323, 9.615], [0.797, 4.043, 5.062], [6.729, 3.585, 12.01], [3.434, 2.932, 5.354], [6.768, 10.217, 9.503], [5.918, 7.465, 6.831], [4.088, 4.281, 7.453], [10.306, 6.548, 5.06], [1.356, 7.078, 12.319], [8.363, 1.619, 7.404], [0.286, 5.98, 8.198], [0.439, 1.465, 11.701], [2.669, 10.062, 5.904], [4.524, 7.615, 16.782], [9.507, 0.617, 8.026], [7.537, 9.067, 8.659], [5.611, 6.534, 8.124], [2.092, 7.518, 5.89], [8.942, 9.605, 8.131], [4.738, 3.371, 6.256], [8.298, 1.482, 11.476], [9.922, 1.186, 9.447], [7.131, 2.637, 7.794], [1.788, 3.089, 7.316], [9.023, 5.624, 12.112], [5.706, 2.26, 7.027], [6.842, 6.506, 5.894], [4.384, 6.198, 17.579], [4.102, 10.441, 9.7], [9.712, 2.01, 10.783], [2.731, 6.377, 12.619], [5.656, 6.602, 10.814], [3.277, 5.315, 11.404], [3.493, 8.02, 10.371], [5.534, 9.171, 11.554], [1.548, 9.858, 10.301], [1.133, 10.433, 11.767], [9.068, 5.106, 10.57], [1.808, 2.898, 5.678], [3.081, 8.616, 6.538], [4.606, 8.929, 17.796], [2.944, 9.72, 23.761], [7.812, 6.821, 17.634], [6.444, 9.718, 23.757], [10.169, 2.783, 18.564], [1.045, 7.364, 19.634], [4.728, 1.066, 17.906], [4.695, 3.32, 23.323], [9.444, 2.996, 13.401], [4.477, 2.153, 19.649], [1.618, 8.972, 18.407], [9.648, 8.393, 16.646], [4.697, 4.79, 21.932], [8.197, 4.789, 21.941], [2.917, 4.983, 18.409], [2.953, 7.277, 23.706], [1.226, 9.694, 16.046], [1.194, 4.793, 21.945], [8.194, 3.316, 23.328], [1.343, 6.382, 17.847], [6.373, 1.167, 19.992], [9.944, 7.276, 23.713], [1.113, 7.632, 16.271], [2.967, 1.554, 13.906], [1.53, 1.104, 17.786], [9.742, 4.159, 15.663], [2.652, 6.142, 20.056], [2.948, 4.469, 23.753], [8.198, 2.064, 21.742], [10.864, 2.85, 16.629], [4.703, 7.318, 21.747], [1.187, 2.067, 21.747], [9.942, 6.201, 20.104], [6.447, 5.907, 22.229], [1.192, 10.038, 21.948], [8.197, 7.316, 21.751], [9.791, 8.663, 19.332], [4.693, 10.038, 21.941], [9.942, 4.467, 23.761], [6.288, 10.14, 18.38], [1.274, 2.0, 19.663], [4.696, 8.569, 23.334], [7.723, 8.06, 15.789], [1.194, 8.572, 23.341], [9.944, 5.908, 22.237], [2.96, 0.846, 20.079], [6.446, 2.024, 23.693], [8.195, 8.568, 23.337], [4.693, 2.063, 21.742], [8.196, 0.614, 18.22], [8.197, 10.036, 21.943], [6.446, 7.274, 23.707], [8.381, 2.007, 19.626], [1.193, 3.32, 23.331], [1.97, 3.91, 17.023], [6.446, 11.152, 22.224], [1.197, 7.319, 21.756], [9.942, 9.719, 23.765], [2.943, 0.655, 22.23], [6.442, 4.466, 23.754], [2.954, 10.134, 17.098], [5.804, 7.454, 15.849], [6.658, 5.97, 19.918], [6.931, 8.842, 19.605], [2.943, 2.028, 23.698], [9.943, 0.656, 22.231], [8.186, 7.339, 19.626], [2.948, 5.909, 22.231], [1.414, 2.442, 14.73], [9.941, 2.025, 23.704], [10.084, 0.828, 20.125], [8.478, 9.34, 14.255], [4.752, 4.268, 12.941], [9.175, 0.801, 13.919], [10.406, 9.684, 12.525], [4.781, 3.844, 18.585], [9.409, 3.528, 10.408], [7.986, 4.338, 14.127], [9.792, 1.09, 15.976], [0.83, 4.489, 13.941], [2.658, 3.404, 19.73], [9.838, 7.554, 13.096], [4.083, 7.303, 12.787], [6.521, 5.02, 17.951], [6.835, 9.907, 16.46], [5.776, 1.604, 15.821], [2.845, 5.33, 13.868], [7.445, 1.756, 14.352], [11.012, 6.65, 14.745], [8.322, 6.614, 14.529], [4.644, 2.572, 14.277], [7.645, 3.687, 19.101], [6.741, 3.612, 16.408], [6.166, 5.042, 14.301], [3.142, 2.823, 12.17], [10.171, 10.113, 17.79]]}, "notes_on_the_results": {"known_limit": "Where our DFT code holds a lanthanide's 4f shell in the core, it uses pslibrary's PAW files with an added f projector. That projector was set by agreement with VASP, so a repeat in VASP isn't wholly independent. "}, "run_times": ["melt and quench of 2 cells with the learned potential PET-MAD, 64 runs (168 atoms): 2,068 to 5,717 s each on 4 vCPUs (AMD EPYC, Intel Xeon).", "r²SCAN relaxation in our DFT code, 128 runs (168 atoms): 324 to 1,745 s each on 16 vCPUs (AMD EPYC, Intel Xeon).", "HSE06 single point in our DFT code, 4 runs (168 atoms): 558 to 1,203 s each on 16 vCPUs (AMD EPYC, Intel Xeon)."]}